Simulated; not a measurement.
{"formula": "HfZr3N2", "space_group": "P-3m1", "property": "band gap", "method": {"name": "HSE06, without phonons or spin–orbit coupling", "program": "dft", "known_error": "In our tests HSE06 left no gap in two magnets that are measured to have one of about 1 eV or more."}, "notes": ["The calculation keeps the crystal's symmetry, so it could miss a gap that needs orbitals or charges to order, or atoms to pair."], "caution": "Some of these results are doubtful; see the notes after them.", "values": {"band_gap_eV": 0.0}, "structure": {"cell": {"a": 6.531, "c": 5.241}, "sites": [["Hf", "2d", "1/3", "2/3", 0.233], ["Zr", "6i", 0.1665, 0.8335, 0.7535], ["N", "1a", 0, 0, 0], ["N", "3e", 0.5, 0, 0]], "relaxed_in": "r²SCAN", "starting_structure": "a calculated one from the Alexandria database"}, "ground_state": {"method": "r²SCAN", "program": "dft", "energy_above_hull_meV_per_atom": 29, "band_gap_eV": 0.0, "band_gap_with_spin_orbit_eV": 0.0, "magnetic_order": "ferromagnetic", "kind_of_order_is_decided_in_this_method": false}, "notes_on_the_results": {"notes": ["Neither spin has a gap at the Fermi level in HSE06.", "HSE06's run for the gap ends with other moments than the ground state's: the net moment per formula unit goes from 0.77 to 1.17 μB.", "The remaining notes are on the crystal's structure and ground state.", "The magnetic order is undecided, since the lowest states are too close to rank with confidence. DFT often gives a metal weak moments that the real one lacks, so this one's may not be real."]}, "run_times": {"this_property": ["HSE06 single point with band energies (12 atoms, 80 k-points, bands at 11 k-points, spin-polarised): 7.5 min on 16 vCPUs (AMD EPYC)."]}}